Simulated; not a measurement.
{"formula": "TlAgReCl6", "space_group": "P-31c", "property": "band gap", "method": {"name": "HSE06, without phonons or spin–orbit coupling", "program": "dft", "known_error": "In our one test on a magnet of a 4d or 5d metal HSE06's gap was about 2 eV wider than the measured one, and in 44 magnetic insulators of 3d metals it missed by 0.7 eV on average."}, "notes": ["Whether the gap is direct is judged in the zone of the magnetic cell, which is twice as large as the crystal's primitive cell and folds its bands.", "Excitations within a partly filled d shell can absorb light far below this gap.", "Spin–orbit coupling, which is left out, may change this gap.", "The remaining notes are on the crystal's structure and ground state.", "The magnetic orders were compared without spin–orbit coupling, which is strong on Re, and can change which is lowest.", "r²SCAN+rVV10 can choose the wrong magnetic order, or give one to a crystal that really has none."], "caution": "The crystal's structure or ground state is in some doubt; see the notes after the results.", "structure": {"cell": {"a": 6.792, "c": 12.683}, "sites": [["Tl", "2b", 0, 0, 0], ["Ag", "2c", "1/3", "2/3", 0.25], ["Re", "2d", "2/3", "1/3", 0.25], ["Cl", "12i", 0.0414, 0.3932, 0.6418]], "relaxed_in": "r²SCAN+rVV10", "starting_structure": "a calculated one from the Alexandria database"}, "values": {"band_gap_eV": 2.6, "gap_type": "indirect", "least_direct_gap_eV": 2.67, "band_gap_with_spin_orbit_eV": null}, "ground_state": {"method": "r²SCAN+rVV10", "program": "dft", "energy_above_hull_meV_per_atom": 65, "band_gap_eV": 1.61, "band_gap_with_spin_orbit_eV": 1.44, "magnetic_order": "antiferromagnetic"}, "notes_on_the_results": {"notes": ["HSE06 with spin–orbit coupling isn't set up here for magnets. The change that the coupling makes in r²SCAN+rVV10 would leave a gap of 2.43 eV, but what it does to this partly filled shell there needn't hold in HSE06.", "The remaining notes are on the crystal's structure and ground state.", "The ground state's band edges weren't searched for again with spin–orbit coupling, so its gap with that may be too wide."]}, "run_times": {"this_property": ["HSE06 single point with band energies (36 atoms, 6 k-points, bands at 8 k-points, spin-polarised): 3.8 min on 32 vCPUs (Intel Xeon)."]}}